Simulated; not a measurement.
{"reaction": "[Sb(OH)₆]⁻ + C₆H₆O₂ ⇌ [Sb(C₆H₄O₂)(OH)₄]⁻ + 2 H₂O", "what": "Exchange of hydroxide, oxide or water for C₆H₆O₂, to give Sb(V) with 1 × catecholate, at a net charge of −1", "ligand": {"name": "catecholate", "as_a_neutral_molecule": "C₆H₆O₂", "SMILES_without_its_movable_protons,_and_with_its_donors_numbered": "[O-:1]c1ccccc1[O-:2]"}, "about": "An equilibrium in water at 25 °C and infinite dilution, of the sort that decides what wet etches, cleans and polishes dissolve and keep in solution. A complex here has one central atom, and is given in its lowest form found, with whatever number of bound waters that has. Ions and ligands are crossed to fill series, so many of these species would really precipitate, polymerise or react further, or form too slowly to be seen, and none of that is considered.", "series": ["Exchange of hydroxide, oxide or water for C₆H₆O₂, to give M(V) with 1 × catecholate, at a net charge of −1", "Exchange of hydroxide, oxide or water for L, with a charge of 0, to give Sb(V) with 1 × L, at a net charge of −1", "Exchange of hydroxide, oxide or water for C₆H₆O₂, to give Sb(V) with n × catecholate, at a net charge of −1", "Exchange of hydroxide, oxide or water for C₆H₆O₂, to give Sb(V) with 1 × catecholate, at a net charge of q"], "method": {"solvent": "There are two models of the water, both inside a continuum. The fuller one gives each solute 12 explicit outer waters, beyond any that are bound to its centre. The other has no outer waters. The continuum has no hydrogen bonds, and hydrates small or highly charged ions too weakly, so without outer waters a reaction that neutralises charge is often too favourable by many powers of ten.", "structures": "The learned potential OrbMol-v2, with a cheap continuum and corrections from DFT, searched the number of bound waters, the donors, the protons' places, the shape and the conformation. The lowest forms were then relaxed in B3LYP-D4 by PySCF, in C-PCM water with SMD's radii, with def2-SVP on H to F, def2-TZVP on heavier atoms (less the main groups' f functions), and diffuse functions on N, chalcogens and halogens. They were ranked by their free energy in ωB97M-V, the main method, less 8 kJ/mol for each bound water, which is our estimate of its gain from outer waters. The lowest was given outer waters, as were any close second and any likely form with one or two more bound waters, which may last only among outer ones. The lowest of those was then taken, by that method and the potential's vibrations, or by DFT's own where those were in doubt. It's used in every method. The model with no outer waters uses the form from which that cluster was begun, which needn't be its own lowest. Except under its clusters, a species is described below as it is with no outer waters.", "outer_waters": "The learned potential searched about 250 arrangements of the outer waters on that form, and B3LYP-D4 relaxed the whole of the likeliest cluster in which the solute keeps its protons and ligands. Its vibrations are from one-sided differences of DFT's forces, less the potential's estimate of their anharmonic error. A solute X has the chemical potential of X(H₂O)₁₂, less that of (H₂O)₁₂ at a twelfth of the liquid's concentration. One minimum so stands for the liquid's many arrangements. Bound waters may come off as it relaxes, which leaves more than 12 outer ones, and those further ones are subtracted at water's own chemical potential. The solute's conformation isn't searched again among the waters, so it may keep an inner hydrogen bond that they would really open. A free ligand, or an ion with only water's ligands, usually has the mean of two or three independent searches. Any CCSD(T) value with outer waters is ωB97M-V's, plus what CCSD(T) changes in the reaction without them, in which each proton is for this counted as H₃O⁺ less H₂O. There is none if a species has another form among the waters.", "free_energies": "All methods share the terms for nuclear motion: a rigid rotor with B3LYP-D4's unscaled harmonic vibrations, from differences of its forces, with Grimme's free-rotor entropy for modes under about 100 cm⁻¹. Small imaginary wavenumbers, which waters' nearly free turns often give, count as real. The terms include the spin's multiplicity and the symmetry number, which for a complex and its clusters is that of its donors on the nearest ideal polyhedron, halved if it's chiral and its ligand isn't. A linear complex has the whole molecule's, if that is larger. Other forms, conformers and orbital degeneracy aren't counted. Solutes are at 1 mol/L, and water is the pure liquid.", "energies": "Final energies are single points by PySCF, in the def2-TZVPD basis with density fitting, in SMD's continuum of water at 25 °C, with SMD18's radii for Br and I and at least 2 Å for each metal. Elements past Kr have def2's scalar-relativistic core potentials, and there is no other relativity, no spin–orbit coupling and no counterpoise correction. The second continuum is C-PCM, with 1.2 times the van der Waals radii (1.32 Å for H, and at least 2.4 Å for metals) and no surface tensions. The values in a vacuum are on the same structures. There most ions with two or more negative charges don't bind their last electrons, which only the basis holds in. CCSD(T) is a composite estimate of its basis limit in a vacuum, with ωB97M-V's solvation energy added: Hartree–Fock in quadruple zeta, MP2's correlation extrapolated from triple and quadruple zeta (both by PySCF), and Psi4's DLPNO-CCSD(T) less its local MP2 in triple zeta, with its normal cut-offs, but for a tight one on pairs and looser ones on triples. The bases are jun-cc-pV(n+d)Z for H, B to F and Al to Cl, cc-pwCVnZ for the d block, and aug-cc-pwCVnZ less its highest diffuse shell for the heavier p block, with core potentials from Cu on. The d block's outer cores and the heavier p block's d shells are correlated, and other cores are frozen. On 14 small reactions of ours, the local approximation was 0.014 eV (0.6% of their mean size) from canonical CCSD(T) on average, and at most 0.04 eV (3%), and bound every complex a little too weakly.", "water": "With outer waters, a water molecule's chemical potential is the step from (H₂O)₁₂ to (H₂O)₁₃, by the means of about 16 searches of each. Without them, it's that of one molecule in the continuum, at 55.34 mol/L.", "properties": "Charges, spins and Wiberg's bond orders are of ωB97M-V's orbitals in SMD, in intrinsic atomic orbitals that are built on the free atoms' Hartree–Fock orbitals. The frontier levels are that calculation's too, where the lowest empty one is often a diffuse state, and the dipole is about the centre of mass.", "tests": "Of 464 species that were searched again with twice the starts, 13 came out over 14 kJ/mol lower with outer waters, which is 2.5 powers of ten in a constant, and 13 as much higher. The largest fall was 25 kJ/mol. Of 925 searches of outer waters on ions that had several, 1 ended over 25 kJ/mol above their middle one, or the lower of two. Such a stray is left out, but wouldn't be noticed in a complex with a ligand, which nearly always has only one. In 189 reactions with no outer waters, ωB97M-V/def2-QZVPPD was 2.9 kJ/mol from the main method on average (4.2% of their free energies' mean size). In 189 reactions with no outer waters, ωB97M-V by Psi4 was 0.9 kJ/mol from the main method on average (1.3% of their free energies' mean size).", "runs": "The runs below include those on rival forms, whose warnings needn't apply to the forms that are used."}, "results": [{"model": "with 12 outer waters", "equation": "[Sb(OH)₆]⁻ + C₆H₆O₂ ⇌ [Sb(C₆H₄O₂)(OH)₄]⁻ + 2 H₂O", "known_error": "We found too few measured constants of this sort to check it. As a rough guide, this is the check of our binding constants. Against 553 binding constants that were measured, or follow from measured constants, ωB97M-V's values with 12 outer waters were 2.5 powers of ten off on average (50% of their mean size), with a mean error of +1.8.", "scatter": "Independent searches of one solute's outer waters scatter by about 6 kJ/mol, which here is a standard deviation of about 1.3 in the value.", "log₁₀ K of exchange": {"ωB97M-V": 4.6, "PBE0-D3(BJ)": 6.2, "r²SCAN-D4": 4.5, "CCSD(T)": 5.8}, "agreement": "The 4 methods agree in sign, and span 1.7, or 37% of ωB97M-V's value. They share the structures and the model of the water, whose errors aren't in that spread."}, {"model": "with no outer waters", "equation": "[Sb(OH)₆]⁻ + C₆H₆O₂ ⇌ [Sb(C₆H₄O₂)(OH)₄]⁻ + 2 H₂O", "known_error": "We found too few measured constants of this sort to check it. As a rough guide, this is the check of our binding constants. Against 553 binding constants that were measured, or follow from measured constants, ωB97M-V's values with no outer waters were 9.3 powers of ten off on average (185% of their mean size), with a mean error of +9.3.", "log₁₀ K of exchange": {"ωB97M-V": 6.8, "PBE0-D3(BJ)": 7.2, "r²SCAN-D4": 7.1, "LC-ωPBE-D3(BJ)": 7.3, "CCSD(T)": 8.1}, "agreement": "The 5 methods agree in sign, and span 1.3, or 19% of ωB97M-V's value. They share the structures and the model of the water, whose errors aren't in that spread.", "in_another_continuum": {"ωB97M-V in C-PCM": 7.8}}], "free_energy's_parts_kJ_per_mol": {"ωB97M-V energy in a vacuum": -41.7, "ωB97M-V SMD solvation": 18.9, "B3LYP-D4 nuclear motion, with spin and symmetry": -16.1, "total with no outer waters": -38.9, "ωB97M-V change to the model with outer waters": 12.9, "total with 12 outer waters": -26.0}, "species": [{"species": "[Sb(OH)₆]⁻", "spin": "singlet", "coordination_number": 6, "shape": "octahedral", "bonds_to_the_centre": [{"donor": "OH", "B3LYP-D4_lengths_Å": [2.013, 2.02, 2.02, 2.02, 2.021, 2.027], "ωB97M-V_bond_orders": [0.57, 0.56, 0.56, 0.56, 0.56, 0.56]}], "ωB97M-V_charges_e": {"Sb": 2.39, "OH, on average": -0.56}, "most_positive_proton": {"on": "O", "ωB97M-V_charge_e": 0.393, "B3LYP-D4_bond_length_Å": 0.97}, "ωB97M-V_levels_eV": {"highest filled": -10.612, "lowest empty": 0.404}, "ωB97M-V_dipole_D": 3.66, "ωB97M-V_SMD_solvation_energy_kJ_per_mol": -309.4, "CCSD_T1_diagnostic": 0.0146, "B3LYP-D4_zero_point_energy_kJ_per_mol": 206.2, "B3LYP-D4_symmetric_stretch_of_the_bonds_to_the_centre_cm⁻¹": 555, "symmetry_number": 24, "searched": {"relaxations by the learned potential": 264, "constitutions ranked by DFT": 6, "forms that DFT began to relax": 5}, "its_clusters_with_outer_waters": [{"hydrogen_bonds_given_to_the_outer_waters": 6, "hydrogen_bonds_taken_from_them": 9, "ωB97M-V_charge_on_them_e": -0.35, "B3LYP-D4_bonds_to_the_centre_Å": {"OH": [2.006, 2.013, 2.022, 2.024, 2.035, 2.04]}, "ωB97M-V_chemical_potential_less_that_with_no_outer_waters_kJ_per_mol": 4.0}, {"hydrogen_bonds_given_to_the_outer_waters": 6, "hydrogen_bonds_taken_from_them": 9, "ωB97M-V_charge_on_them_e": -0.33, "B3LYP-D4_bonds_to_the_centre_Å": {"OH": [2.011, 2.015, 2.018, 2.019, 2.023, 2.037]}, "ωB97M-V_chemical_potential_less_that_with_no_outer_waters_kJ_per_mol": 5.3}, {"hydrogen_bonds_given_to_the_outer_waters": 6, "hydrogen_bonds_taken_from_them": 8, "ωB97M-V_charge_on_them_e": -0.3, "B3LYP-D4_bonds_to_the_centre_Å": {"OH": [2.009, 2.017, 2.018, 2.019, 2.029, 2.043]}, "ωB97M-V_chemical_potential_less_that_with_no_outer_waters_kJ_per_mol": 5.3}]}, {"species": "C₆H₆O₂", "spin": "singlet", "the_ligands'_movable_protons_are_on": {"phenolic O": 2}, "most_positive_proton": {"on": "O", "ωB97M-V_charge_e": 0.426, "B3LYP-D4_bond_length_Å": 0.97}, "ωB97M-V_most_negative_donor's_charge_e": -0.57, "ωB97M-V_levels_eV": {"highest filled": -8.312, "lowest empty": 1.026}, "ωB97M-V_dipole_D": 3.54, "ωB97M-V_SMD_solvation_energy_kJ_per_mol": -33.1, "CCSD_T1_diagnostic": 0.0114, "B3LYP-D4_zero_point_energy_kJ_per_mol": 284.4, "symmetry_number": 1, "searched": {"relaxations by the learned potential": 132, "constitutions ranked by DFT": 1, "forms that DFT began to relax": 2}, "its_clusters_with_outer_waters": [{"hydrogen_bonds_given_to_the_outer_waters": 2, "hydrogen_bonds_taken_from_them": 3, "ωB97M-V_charge_on_them_e": 0.05, "ωB97M-V_chemical_potential_less_that_with_no_outer_waters_kJ_per_mol": 5.6}, {"hydrogen_bonds_given_to_the_outer_waters": 2, "hydrogen_bonds_taken_from_them": 3, "ωB97M-V_charge_on_them_e": 0.03, "ωB97M-V_chemical_potential_less_that_with_no_outer_waters_kJ_per_mol": 10.7}, {"hydrogen_bonds_given_to_the_outer_waters": 2, "hydrogen_bonds_taken_from_them": 3, "ωB97M-V_charge_on_them_e": 0.04, "ωB97M-V_chemical_potential_less_that_with_no_outer_waters_kJ_per_mol": 4.7}]}, {"species": "[Sb(C₆H₄O₂)(OH)₄]⁻", "spin": "singlet", "coordination_number": 6, "shape": "octahedral", "opposite_each_other": ["OH and OH", "OH and phenolic O of C₆H₄O₂", "OH and phenolic O of C₆H₄O₂"], "bonds_to_the_centre": [{"donor": "phenolic O of C₆H₄O₂", "B3LYP-D4_lengths_Å": [2.057, 2.057], "ωB97M-V_bond_orders": [0.49, 0.49]}, {"donor": "OH", "B3LYP-D4_lengths_Å": [1.999, 1.999, 2.011, 2.011], "ωB97M-V_bond_orders": [0.6, 0.6, 0.58, 0.58]}], "ωB97M-V_charges_e": {"Sb": 2.38, "C₆H₄O₂": -1.21, "OH, on average": -0.54}, "most_positive_proton": {"on": "O", "ωB97M-V_charge_e": 0.401, "B3LYP-D4_bond_length_Å": 0.971}, "ωB97M-V_levels_eV": {"highest filled": -7.86, "lowest empty": 0.404}, "ωB97M-V_dipole_D": 0.93, "ωB97M-V_SMD_solvation_energy_kJ_per_mol": -261.9, "CCSD_T1_diagnostic": 0.0144, "B3LYP-D4_zero_point_energy_kJ_per_mol": 366.1, "symmetry_number": 2, "searched": {"relaxations by the learned potential": 176, "constitutions ranked by DFT": 11, "forms that DFT began to relax": 9}, "B3LYP-D4_harmonic_wavenumbers_cm⁻¹": "26 105 119 125 157 184 197 202 207 215 220 239 248 269 274 276 330 469 508 541 552 557 564 566 579 640 642 756 759 808 871 873 891 909 920 943 951 993 1042 1109 1146 1216 1275 1288 1365 1482 1508 1627 1640 3174 3183 3191 3198 3769 3771 3772 3773", "B3LYP-D4_atoms_Å": "Sb 0.000 0.000 0.000; O -0.618 1.867 0.603; C -0.388 2.080 1.921; C -0.715 3.279 2.559; C -0.450 3.436 3.927; C 0.141 2.398 4.654; C 0.473 1.191 4.021; C 0.213 1.028 2.659; O 0.512 -0.112 1.989; H -1.177 4.081 1.978; H -0.709 4.375 4.422; H 0.347 2.521 5.720; H 0.936 0.371 4.575; O -0.423 0.454 -1.900; O 0.512 -1.914 -0.261; O 1.875 0.648 -0.326; O -1.879 -0.615 0.370; H -1.342 0.210 -2.099; H 1.456 -1.974 -0.484; H 1.994 0.864 -1.266; H -1.950 -1.573 0.229", "its_clusters_with_outer_waters": [{"hydrogen_bonds_given_to_the_outer_waters": 4, "hydrogen_bonds_taken_from_them": 7, "ωB97M-V_charge_on_them_e": -0.23, "B3LYP-D4_bonds_to_the_centre_Å": {"phenolic O of C₆H₄O₂": [2.063, 2.072], "OH": [1.991, 1.999, 2.004, 2.005]}, "ωB97M-V_chemical_potential_less_that_with_no_outer_waters_kJ_per_mol": 6.7}], "the_first_cluster's_B3LYP-D4_atoms_Å": "Sb 0.000 0.000 0.000; O -0.973 1.570 0.919; C -0.763 1.591 2.259; C -1.247 2.613 3.077; C -1.005 2.571 4.458; C -0.277 1.515 5.015; C 0.218 0.490 4.197; C -0.022 0.524 2.823; O 0.430 -0.439 1.979; H -1.813 3.432 2.627; H -1.389 3.372 5.095; H -0.089 1.485 6.091; H 0.793 -0.340 4.616; O -0.498 0.597 -1.842; O 1.006 -1.625 -0.557; O 1.663 1.117 -0.075; O -1.713 -1.022 0.196; H -1.047 -0.098 -2.306; H 1.829 -1.370 -1.032; H 1.442 2.047 -0.336; H -1.733 -1.847 -0.342; O 1.493 0.705 -3.740; H 0.780 0.689 -3.055; H 1.168 0.124 -4.444; O 0.266 -4.093 0.265; H 0.008 -3.852 1.184; H 0.660 -3.248 -0.066; O 1.040 3.717 -0.816; H 0.182 3.613 -1.296; H 0.819 4.211 -0.013; O -4.032 0.209 -0.434; H -3.179 -0.235 -0.173; H -4.694 -0.101 0.201; O 3.233 -0.333 -1.797; H 2.760 -0.071 -2.618; H 2.863 0.303 -1.141; O -1.285 3.133 -2.206; H -1.014 2.180 -2.140; H -2.045 3.182 -1.580; O -4.399 -0.307 -3.084; H -4.364 -0.139 -2.109; H -5.092 -0.974 -3.202; O -3.144 2.853 -0.159; H -3.632 2.018 -0.334; H -2.351 2.513 0.314; O -1.834 -1.309 -3.198; H -2.774 -1.011 -3.221; H -1.830 -2.085 -2.599; O -1.851 -3.396 -1.280; H -2.659 -3.895 -1.087; H -1.134 -3.805 -0.726; O -1.911 3.693 -4.819; H -1.146 4.176 -5.164; H -1.683 3.504 -3.876; O -0.316 -2.980 2.770; H -0.064 -2.068 2.492; H -1.268 -2.929 2.941"}], "run_times": ["a search by a learned potential (OrbMol-v2, with a cheap continuum), with single points by B3LYP-D4 in C-PCM water in PySCF, 3 runs (3 to 14 atoms): 18 to 140 s each on 8 vCPUs (AMD EPYC).", "relaxation of the likeliest forms by B3LYP-D4 in C-PCM water, in PySCF, 2 runs (13 to 24 atoms): 206 to 654 s each on 8 vCPUs (AMD EPYC).", "a search by a learned potential (OrbMol-v2, with a cheap continuum), with single points and forces by B3LYP-D4 in C-PCM water in PySCF, 2 runs (13 to 24 atoms): 68 to 713 s each on 8 vCPUs (AMD EPYC, Intel Xeon).", "relaxation of the likeliest forms by B3LYP-D4 in C-PCM water, in PySCF, 2 runs (3 to 14 atoms): 17 to 51 s each on 4 vCPUs (AMD EPYC).", "vibrations by B3LYP-D4 in C-PCM water, in PySCF, 2 runs (3 to 14 atoms): 5 to 352 s each on 4 vCPUs (AMD EPYC).", "def2-TZVPD single points in PySCF, in four functionals in SMD water, and in ωB97M-V also in C-PCM and a vacuum, 10 runs (3 to 21 atoms): 11 to 1,138 s each on 4 vCPUs (AMD EPYC).", "vibrations by B3LYP-D4 in C-PCM water, in PySCF, 2 runs (13 to 21 atoms): 135 to 546 s each on 16 vCPUs (AMD EPYC, Intel Xeon).", "a search of outer waters by a learned potential (OrbMol-v2, with a cheap continuum), 7 runs (49 to 57 atoms): 685 to 1,406 s each on 32 vCPUs (AMD EPYC).", "relaxation with outer waters by B3LYP-D4 in C-PCM water, in PySCF, 7 runs (49 to 57 atoms): 470 to 770 s each on 16 vCPUs (AMD EPYC, Intel Xeon).", "vibrations with outer waters by B3LYP-D4 in C-PCM water, in PySCF, 15 runs (49 to 57 atoms): 1,084 to 2,402 s each on 32 vCPUs (AMD EPYC, Intel Xeon).", "def2-TZVPD single points in PySCF, in three functionals in SMD water, 6 runs (49 to 50 atoms): 741 to 996 s each on 16 vCPUs (AMD EPYC, Intel Xeon).", "def2-TZVPD single points in PySCF, in four functionals in SMD water, and in ωB97M-V also in C-PCM and a vacuum (24 atoms): 694 s on 8 vCPUs (AMD EPYC).", "def2-TZVPD single points in PySCF, in three functionals in SMD water (57 atoms): 1,396 s on 32 vCPUs (Intel Xeon)."]}